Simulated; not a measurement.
{"formula": "CaRu2Ge2", "space_group": "Fddd", "property": "orbital make-up of the electronic states", "method": {"name": "r²SCAN, with Löwdin's projections of the states", "program": "our DFT code", "known_error": "In our tests on 61 crystals, our DFT code and VASP agreed within 0.05 eV on a centre and 1 point on a share nine times in ten, but another choice of orbitals often changes a share by 10 to 60% of itself, and typically moves a centre by 0.1 eV, or by 0.3 for an early metal's d and 0.7 for a metal's p."}, "notes": ["Our DFT code projects the states on free atoms' orbitals, made orthogonal by Löwdin's method, and our own script averages over energy, so counts and shares are approximate.", "A shell's centre is the mean energy of the middle 80% of its filled states, over all its element's atoms, and its marks are the means around their 10% and 90% points. Its count includes its share of the bonds, so a formally empty shell has one too.", "Energies are from the Fermi level, and states are counted down to −12 eV, or −17 for Ge 4s and Ge 4p. A shell may have gaps between its marks, so its centre is a mean and needn't be a level. Weight in a distant band can pull a mark far out, and the centre too.", "Densities of states are of both spins, and are converged to about 5%, except beside narrow peaks and in dips. Those at the Fermi level are averaged over about 0.1 eV, so beside a steep edge they take in its tail.", "The rest of the states lies in shells that aren't named, such as most elements' outer s, or in no orbital, as between the atoms. Most metals' empty p shells aren't projected on, so their neighbours' counts and shares take in part of that weight.", "The empty d shell of Ca is projected on for the shares, and not for the counts.", "The d shell of Ca is wide enough to take in part of the neighbours' states, so its weight at the Fermi level can be too high."], "caution": "The crystal's structure or ground state is in some doubt; see the notes after the results.", "values": {"filled_shells": {"Ru 4d": {"electrons_per_atom": 7.6, "centre_eV": -2.12, "lower_mark_eV": -4.6, "upper_mark_eV": -0.7}, "Ge 4s": {"electrons_per_atom": 1.4, "centre_eV": -8.9, "lower_mark_eV": -9.9, "upper_mark_eV": -5.8}, "Ge 4p": {"electrons_per_atom": 2.8, "centre_eV": -3.16, "lower_mark_eV": -4.9, "upper_mark_eV": -1.2}}, "states_at_the_fermi_level_per_eV_per_atom": 0.2, "mean_states_per_eV_per_atom_in_ranges_from_the_fermi_level": {"−1.5 to 0 eV": 0.98, "−0.3 to 0 eV": 0.35, "0 to 0.3 eV": 0.16, "0 to 1.5 eV": 0.38}, "shares_at_the_fermi_level_percent": {"Ru 4d": 74, "Ge 4p": 15, "Ca 3d": 5, "Ge 4s": 1, "the rest": 5}, "states_at_the_fermi_level_per_eV_per_atom_of_its_element": {"Ca 3d": 0.049, "Ru 4d": 0.37, "Ge 4s": 0.006, "Ge 4p": 0.077}}, "structure": {"origin_choice": 2, "cell": {"a": 5.824, "b": 10.252, "c": 13.048}, "sites": [["Ca", "8a", 0.125, 0.125, 0.125], ["Ru", "16g", 0.125, 0.125, 0.5078], ["Ge", "16f", 0.125, 0.4419, 0.125]], "relaxed_in": "r²SCAN", "starting_structure": "a guess, made by putting other elements into another crystal's structure, and relaxing or resizing it with learned potentials"}, "ground_state": {"method": "r²SCAN", "program": "our DFT code", "energy_above_hull_meV_per_atom": 37, "magnetic_order": "none"}, "repeats": [{"of": "the analysis of the shells", "report": ["Our own script projected VASP's r²SCAN states of our DFT code's structure on free atoms' orbitals, made orthogonal by Löwdin's method, so counts and shares are approximate.", "Filled states per atom, of the shells that this analysis covers, with their centre, and in brackets their mean energies around the 10% and the 90% mark: Ru 4d, 7.6 electrons at −2.12 eV (−4.58 to −0.67); Ge 4s, 1.4 electrons at −8.90 eV (−9.95 to −5.71); Ge 4p, 2.8 electrons at −3.17 eV (−4.92 to −1.23).", "Energies are from the Fermi level, and states are counted down to −12 eV, or −17 for Ge 4s and Ge 4p. A shell may have gaps between its marks, and a little weight in a distant band can pull either one far out."]}, {"of": "the analysis of the Fermi level", "report": ["Our own script projected VASP's r²SCAN states of our DFT code's structure on free atoms' orbitals, made orthogonal by Löwdin's method, so counts and shares are approximate.", "States at the Fermi level, per eV and per atom of each element: Ca 3d 0.048, Ru 4d 0.366, Ge 4s 0.006 and Ge 4p 0.075. So the states there are 5% Ca 3d, 74% Ru 4d, 1% Ge 4s, 15% Ge 4p and 5% in other orbitals. The d shell of Ca is wide enough to take in part of its neighbours' states, so its share can be too high.", "All the states, of both spins, per eV and atom: 0.198 at the Fermi level. Below it they average 0.355 over 0.3 eV and 0.982 over 1.5 eV, and above it 0.148 and 0.381.", "Within 1.5 eV of the Fermi level, and averaged over about 0.1 eV, that density is highest (1.60) at −1.10 eV, and stays above half of that from −2.83 to −0.48 eV, which reaches beyond those 1.5 eV. It is lowest (0.13) at +0.10 eV."]}], "notes_on_the_results": {"notes": ["Within 1.5 eV of the Fermi level the density of states, per eV and atom and averaged over about 0.1 eV, is highest (1.61) at −1.10 eV. It stays above half of that from −2.83 to −0.48 eV, which reaches beyond those 1.5 eV. Within 1.5 eV of the Fermi level it is lowest (0.13) at +0.10 eV.", "The remaining notes are on the crystal's structure and ground state.", "The crystal lies 37 meV per atom above another structure of this formula, one from the Materials Project in space group I4/mmm."]}, "run_times": {"this_property": ["Our DFT code, r²SCAN single point with density of states, 2 runs (10 atoms, 8×8×8 k-mesh, 14×14×14 k-mesh for the density of states): 28 to 34 s each on 16 vCPUs (AMD EPYC).", "Of these, the runs added for the analysis of the shells (methods run: r²SCAN) used 7.5 vCPU-minutes.", "Of these, the runs added for the analysis of the Fermi level (methods run: r²SCAN) used 9.1 vCPU-minutes.", "A calculation may also rest on runs that weren't added for it."]}}